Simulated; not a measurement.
{"material": "amorphous SiO₂/largely crystalline HfO₂ with an oxide layer of 75% Mo and 25% Dy", "family": "dipole layers between amorphous silica and largely crystalline hafnia", "design": {"dopant": "Mo", "codopant": "Dy", "share": 25}, "added_cations_1e14_per_cm2": {"Dy": 1.81, "Mo": 5.44}, "method": "Learned potentials made this structure. NEP89 quenched the two films, and PET-MAD relaxed them, and then, with every mass set to 25 u, melted the middle of the stack at 5000 K, held it at 3200 K for 4.5 ps, cooled it to 1400 K in 9 ps and then to 100 K, and relaxed it. r²SCAN in our DFT code at 500 eV (PAW, Γ point, dipole correction) then relaxed it for up to 12 steps, towards 0.12 eV/Å. Atoms tagged 0 stayed where the potentials put them, and those tagged 2 moved as one body. The undoped stacks' and crystalline oxides' values were calculated beforehand in our DFT code, with the same PAW files. A threshold shift is the vacuum step of a blank, which is the same stack with a layer of HfO₂, less this stack's. The learned potential is poor for open 4f shells, so it melted Y in place of Dy, and only the DFT relaxation tells the two apart. There Dy is trivalent, with its 4f electrons held in the core, so their levels are left out of the gap.", "check_against_measurements": "This method missed its check: for six elements, differences between mean shifts were 0.32 V off, where 0.25 was allowed and predicting no change gives 0.44. That supports a large change's direction, and not its size. The other quantities are unchecked. Measured with Dy alone, in other stacks: about −0.25 V from a 1 nm cap, of which an unknown share reached the interface (Van Elshocht et al., Journal of Vacuum Science and Technology B 27, 209, 2009). No measured shift was compared for Mo.", "limits": "There is no silicon channel, gate metal or fixed charge, and the layer was put at the interface by hand. The potentials have no explicit long-range electrostatics. PET-MAD's energies favour large dipoles more than r²SCAN's do, so it probably exaggerates differences between layers. The slab's free faces can set its gap. The melt's height is fixed by an assumed volume for each oxide, which the added thickness mostly repeats.", "note": "This is one small glass. Its step scatters from glass to glass by 0.6 to 1.2 V, depending on the layer, so only the mean of many is a prediction. A state's shares are as our DFT code divides it among the atoms, and another division would give other shares.", "caution": "Some of these results are doubtful; see the notes after them.", "zero_of_the_shifts": "The blank only adds HfO₂ to HfO₂, which should shift nothing, yet its vacuum step lies 0.26 ± 0.05 V from that of the stack with no layer, for an unknown cause. So the zero of these shifts is unsure by about that much, and those from the blank were mostly more negative than the measured ones. This layer's mean shift is negative from the blank and positive from the stack with no layer, so the calculation doesn't show which way it moves a threshold.", "threshold_shift_of_all_cells_V": {"mean": -0.153, "standard_error": 0.077, "cells": 123, "mean_from_the_stack_with_no_layer": 0.105}, "r2SCAN": {"vacuum_step_hafnia_less_silica_eV": -0.809, "slab_gap_eV": 1.899, "highest_filled_state_shares": {"O": 0.95, "Si": 0.0, "Hf": 0.04, "Dy": 0.0, "Mo": 0.0}, "lowest_empty_state_shares": {"O": 0.37, "Si": 0.0, "Hf": 0.03, "Dy": 0.0, "Mo": 0.59}, "threshold_shift_V": 0.075, "largest_force_left_eV_per_angstrom": 0.11, "dopants": {"Dy": {"effective_coordination_number": 5.86, "oxygen_bond_angstrom": 2.282, "share_of_its_oxygens_on_Si": 0.15, "share_of_its_oxygens_on_Hf": 0.38}, "Mo": {"effective_coordination_number": 4.38, "oxygen_bond_angstrom": 1.814, "share_of_its_oxygens_on_Si": 0.16, "share_of_its_oxygens_on_Hf": 0.44}}, "Si_O_Si_bridges": 45, "oxygens_on_one_Si": 6, "O_O_bonds": 0}, "structure_from_the_learned_potentials": {"cell_angstrom": [10.5, 10.5, 31.0], "elements": "O O Si O O O O O O O Si O O O Si Si O O Si Si O O Si Si O O Si O Si Si O Si Si Si Si Si O Si Si O Si O Si O O O O O Si O O O O O O Si O O O O O O O Si O O Si O O O O O O Hf Hf Hf O O O Hf O O O O O Hf O O O Hf Hf Hf O O O Hf O O O O O Hf O O O O O O O Hf O O O O Hf O Hf O O Hf Hf O O O Hf O O O O O Hf O Hf Hf Hf Hf O Hf O O O Hf O Hf O O Dy Mo O Mo O O O O Mo O O Dy O Mo Mo O O O O O Mo O O O O O O", "tags": "10100010110100101111011010000011100011111111101011110000100000100001011122112221211122111112122221211212212122121111121221112222222111121112222111111111111111111111111111111", "positions_angstrom": [[8.372, 8.818, 10.278], [10.096, 2.97, 6.367], [1.083, 9.521, 11.45], [10.276, 7.886, 8.49], [8.275, 9.634, 7.847], [0.673, 5.413, 7.608], [8.135, 4.589, 10.746], [6.567, 9.819, 5.702], [1.146, 6.264, 10.059], [1.071, 0.415, 12.237], [7.968, 6.648, 6.716], [5.997, 6.169, 13.576], [10.433, 0.871, 7.911], [6.603, 4.826, 8.708], [6.314, 7.213, 12.344], [10.237, 1.318, 6.357], [0.783, 2.555, 13.626], [8.647, 2.533, 13.096], [7.923, 1.523, 12.013], [2.285, 5.474, 10.906], [8.426, 7.992, 5.86], [3.781, 2.038, 11.36], [5.096, 2.72, 12.067], [3.906, 7.888, 8.266], [3.559, 6.435, 11.094], [9.047, 0.356, 5.732], [1.273, 0.52, 8.742], [5.052, 3.951, 6.886], [8.095, 9.594, 6.234], [8.754, 8.41, 8.798], [5.593, 3.942, 11.088], [3.795, 8.03, 11.218], [3.15, 2.609, 9.999], [2.573, 0.771, 6.202], [4.541, 2.48, 7.337], [5.128, 10.182, 6.367], [2.447, 8.723, 11.771], [10.043, 3.353, 12.982], [8.695, 8.996, 11.844], [7.715, 7.982, 12.649], [6.618, 4.943, 10.34], [5.067, 8.253, 12.199], [1.267, 1.011, 13.71], [2.695, 4.152, 10.112], [1.906, 5.098, 12.457], [2.347, 10.496, 7.638], [6.328, 1.645, 12.12], [4.578, 6.407, 8.117], [9.168, 3.442, 10.293], [10.36, 3.587, 11.396], [6.391, 6.434, 10.929], [8.468, 1.986, 10.536], [7.896, 7.128, 8.285], [5.435, 1.147, 7.049], [3.135, 2.264, 6.541], [9.962, 4.317, 7.329], [8.381, 0.007, 12.305], [4.354, 2.448, 8.943], [2.32, 7.533, 8.027], [6.473, 6.124, 6.359], [8.878, 5.3, 6.606], [1.109, 0.936, 5.522], [4.108, 8.561, 9.722], [0.96, 6.769, 8.502], [9.624, 3.639, 8.776], [4.681, 8.892, 7.252], [5.628, 5.337, 7.509], [1.836, 1.814, 9.512], [3.78, 10.468, 5.443], [10.286, 8.676, 11.975], [0.163, 0.286, 14.736], [0.978, 9.89, 9.87], [5.796, 5.742, 23.547], [7.05, 2.24, 25.128], [0.596, 7.53, 18.093], [8.585, 3.809, 20.06], [8.519, 5.744, 23.733], [5.796, 2.241, 23.546], [5.758, 0.491, 25.503], [3.48, 7.65, 20.278], [5.757, 7.497, 25.502], [9.968, 0.434, 21.895], [4.519, 2.363, 20.068], [2.005, 3.821, 21.84], [0.504, 3.993, 25.494], [9.635, 7.493, 24.021], [2.729, 5.529, 20.223], [2.005, 7.526, 21.697], [4.575, 4.134, 21.773], [3.466, 0.435, 20.159], [6.105, 2.22, 21.406], [7.053, 9.239, 25.128], [7.254, 2.381, 19.728], [3.271, 2.243, 23.742], [5.799, 9.238, 23.544], [9.633, 3.992, 24.02], [0.504, 0.492, 25.495], [7.266, 7.477, 21.824], [8.52, 9.242, 23.734], [1.57, 1.617, 16.876], [10.149, 9.083, 19.774], [4.383, 7.495, 24.032], [3.813, 0.482, 18.124], [8.2, 7.491, 25.551], [2.945, 3.993, 25.554], [4.7, 7.414, 21.896], [5.757, 3.995, 25.503], [1.945, 0.559, 21.509], [8.198, 3.993, 25.546], [1.795, 9.241, 25.128], [9.978, 4.114, 21.716], [0.503, 7.492, 25.495], [2.94, 7.067, 18.184], [8.011, 5.606, 15.25], [6.221, 5.841, 21.405], [0.196, 6.316, 19.711], [0.616, 2.135, 21.414], [0.546, 5.737, 23.538], [2.119, 2.468, 19.8], [1.797, 5.74, 25.127], [7.052, 5.743, 25.128], [4.483, 6.066, 15.916], [7.176, 0.528, 21.522], [4.734, 9.286, 20.03], [9.634, 0.493, 24.022], [3.268, 9.245, 23.742], [2.944, 0.493, 25.557], [3.269, 5.744, 23.741], [0.543, 2.24, 23.54], [8.2, 0.491, 25.549], [4.384, 0.493, 24.033], [9.975, 7.452, 21.909], [8.731, 7.552, 20.244], [0.799, 9.295, 21.405], [6.184, 9.274, 21.461], [4.385, 3.995, 24.031], [7.126, 4.0, 21.68], [8.745, 5.783, 17.165], [9.03, 7.519, 18.105], [0.545, 9.238, 23.54], [8.516, 2.242, 23.734], [1.797, 2.242, 25.126], [2.943, 7.493, 25.555], [0.931, 5.793, 21.492], [1.614, 6.955, 14.526], [6.704, 0.219, 18.024], [3.866, 2.371, 15.279], [6.225, 5.437, 15.3], [5.098, 8.445, 17.193], [0.476, 0.338, 16.562], [5.189, 6.472, 19.536], [4.071, 4.536, 18.177], [6.51, 5.978, 17.172], [2.238, 9.218, 19.838], [4.5, 6.174, 17.767], [5.969, 3.772, 15.554], [2.398, 4.337, 15.227], [8.46, 0.463, 19.532], [5.159, 0.553, 15.725], [5.219, 10.207, 17.279], [3.229, 3.774, 20.445], [9.88, 2.198, 19.907], [2.702, 0.912, 14.337], [10.111, 4.748, 13.86], [1.114, 9.238, 17.076], [7.791, 5.76, 19.979], [1.39, 5.324, 14.208], [9.502, 0.59, 17.432], [4.65, 0.523, 21.874], [4.62, 3.175, 13.5], [0.2, 6.174, 16.741], [7.474, 9.033, 19.917], [8.934, 4.172, 18.129]]}, "structure_after_r2SCAN": {"cell_angstrom": [10.5, 10.5, 31.0], "elements": "O O Si O O O O O O O Si O O O Si Si O O Si Si O O Si Si O O Si O Si Si O Si Si Si Si Si O Si Si O Si O Si O O O O O Si O O O O O O Si O O O O O O O Si O O Si O O O O O O Hf Hf Hf O O O Hf O O O O O Hf O O O Hf Hf Hf O O O Hf O O O O O Hf O O O O O O O Hf O O O O Hf O Hf O O Hf Hf O O O Hf O O O O O Hf O Hf Hf Hf Hf O Hf O O O Hf O Hf O O Dy Mo O Mo O O O O Mo O O Dy O Mo Mo O O O O O Mo O O O O O O", "tags": "10100010110100101111011010000011100011111111101011110000100000100001011122112221211122111112122221211212212122121111121221112222222111121112222111111111111111111111111111111", "positions_angstrom": [[8.391, 8.829, 10.28], [10.096, 2.97, 6.367], [1.119, 9.543, 11.486], [10.276, 7.886, 8.49], [8.275, 9.634, 7.847], [0.673, 5.413, 7.608], [8.163, 4.618, 10.738], [6.567, 9.819, 5.702], [1.156, 6.274, 10.054], [1.157, 0.393, 12.35], [7.968, 6.648, 6.716], [6.044, 6.367, 13.736], [10.433, 0.871, 7.911], [6.603, 4.826, 8.708], [6.342, 7.263, 12.391], [10.237, 1.318, 6.357], [0.957, 2.668, 13.53], [8.757, 2.518, 13.107], [7.97, 1.545, 12.032], [2.336, 5.494, 10.844], [8.426, 7.992, 5.86], [3.806, 2.117, 11.404], [5.152, 2.772, 12.095], [3.906, 7.888, 8.266], [3.608, 6.456, 11.021], [9.047, 0.356, 5.732], [1.273, 0.52, 8.742], [5.052, 3.951, 6.886], [8.095, 9.594, 6.234], [8.754, 8.41, 8.798], [5.621, 3.947, 11.057], [3.828, 8.05, 11.198], [3.168, 2.618, 10.012], [2.573, 0.771, 6.202], [4.541, 2.48, 7.337], [5.128, 10.182, 6.367], [2.474, 8.715, 11.762], [10.125, 3.375, 12.962], [8.73, 9.018, 11.842], [7.753, 8.02, 12.661], [6.64, 4.963, 10.344], [5.089, 8.285, 12.187], [1.476, 1.138, 13.736], [2.721, 4.17, 10.05], [1.976, 5.121, 12.39], [2.347, 10.496, 7.638], [6.378, 1.685, 12.149], [4.578, 6.407, 8.117], [9.184, 3.458, 10.294], [10.391, 3.625, 11.371], [6.418, 6.425, 11.009], [8.496, 2.005, 10.551], [7.896, 7.128, 8.285], [5.435, 1.147, 7.049], [3.135, 2.264, 6.541], [9.962, 4.317, 7.329], [8.414, 0.025, 12.306], [4.354, 2.448, 8.943], [2.32, 7.533, 8.027], [6.473, 6.124, 6.359], [8.878, 5.3, 6.606], [1.109, 0.936, 5.522], [4.127, 8.593, 9.705], [0.96, 6.769, 8.502], [9.624, 3.639, 8.776], [4.681, 8.892, 7.252], [5.628, 5.337, 7.509], [1.86, 1.805, 9.527], [3.78, 10.468, 5.443], [10.315, 8.702, 11.988], [0.413, 0.587, 14.917], [0.979, 9.925, 9.908], [6.228, 6.557, 23.78], [7.483, 3.055, 25.362], [0.898, 8.053, 18.235], [8.969, 4.595, 20.31], [8.951, 6.559, 23.967], [6.228, 3.056, 23.78], [6.191, 1.306, 25.736], [3.848, 8.446, 20.537], [6.189, 8.312, 25.736], [10.392, 1.261, 22.132], [4.88, 3.128, 20.321], [2.435, 4.613, 22.03], [0.936, 4.808, 25.728], [10.067, 8.307, 24.255], [3.118, 6.399, 20.562], [2.396, 8.369, 21.954], [4.99, 4.951, 21.954], [3.901, 1.202, 20.388], [6.503, 3.017, 21.636], [7.485, 10.054, 25.362], [7.634, 3.166, 19.955], [3.703, 3.058, 23.976], [6.231, 10.052, 23.778], [10.065, 4.807, 24.254], [0.937, 1.307, 25.729], [7.682, 8.271, 22.061], [8.953, 10.056, 23.968], [2.043, 2.098, 16.788], [10.511, 9.89, 20.024], [4.815, 8.31, 24.266], [4.259, 1.238, 18.33], [8.632, 8.305, 25.785], [3.377, 4.807, 25.788], [5.121, 8.232, 22.117], [6.189, 4.81, 25.737], [2.355, 1.424, 21.67], [8.63, 4.807, 25.78], [2.228, 10.056, 25.362], [10.385, 4.916, 21.96], [0.935, 8.307, 25.729], [3.239, 7.787, 18.436], [8.112, 6.004, 15.488], [6.632, 6.631, 21.656], [0.557, 7.041, 19.951], [1.02, 2.968, 21.638], [0.979, 6.551, 23.772], [2.48, 3.404, 19.92], [2.229, 6.555, 25.36], [7.484, 6.557, 25.361], [4.677, 6.672, 16.197], [7.591, 1.326, 21.734], [5.161, 10.073, 20.23], [10.066, 1.308, 24.256], [3.7, 10.06, 23.976], [3.376, 1.308, 25.791], [3.701, 6.559, 23.974], [0.976, 3.055, 23.774], [8.632, 1.306, 25.783], [4.817, 1.308, 24.267], [10.386, 8.255, 22.136], [9.127, 8.339, 20.475], [1.188, 10.12, 21.621], [6.594, 10.061, 21.693], [4.817, 4.81, 24.265], [7.541, 4.783, 21.93], [8.918, 6.473, 17.368], [9.356, 8.205, 18.321], [0.978, 10.052, 23.774], [8.949, 3.056, 23.968], [2.23, 3.057, 25.36], [3.375, 8.307, 25.789], [1.349, 6.599, 21.742], [1.524, 7.003, 14.42], [7.13, 0.872, 18.163], [4.023, 2.601, 15.355], [6.32, 5.879, 15.536], [5.442, 9.028, 17.559], [0.85, 0.853, 16.692], [5.571, 7.252, 19.754], [4.33, 5.292, 18.638], [6.716, 6.541, 17.399], [2.659, 10.036, 20.098], [4.817, 6.91, 18.064], [5.926, 4.241, 15.786], [2.54, 4.524, 15.19], [8.862, 1.241, 19.754], [5.459, 0.949, 15.919], [5.605, 10.805, 17.555], [3.64, 4.593, 20.591], [10.268, 2.999, 20.134], [2.94, 1.109, 14.297], [10.163, 4.761, 13.857], [1.476, 9.795, 17.285], [8.155, 6.545, 20.21], [1.45, 5.36, 14.122], [9.969, 1.277, 17.632], [5.073, 1.297, 22.104], [4.787, 3.3, 13.532], [0.394, 6.757, 16.924], [7.867, 9.818, 20.146], [9.218, 4.916, 18.355]]}, "notes_on_the_results": {"known_limit": "Where our DFT code holds a lanthanide's 4f shell in the core, it uses pslibrary's PAW files with an added f projector. That projector was set by agreement with VASP, so a repeat in VASP isn't wholly independent. "}, "run_times": ["melt and quench of 2 cells with the learned potential PET-MAD, 64 runs (173 atoms): 3,286 to 8,444 s each on 4 vCPUs (AMD EPYC, Intel Xeon).", "r²SCAN relaxation in our DFT code, 126 runs (173 atoms): 131 to 970 s each on 16 vCPUs (AMD EPYC, Intel Xeon).", "HSE06 single point in our DFT code, 4 runs (173 atoms): 811 to 1,374 s each on 16 vCPUs (AMD EPYC, Intel Xeon)."]}